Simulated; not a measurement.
{"formula": "KAuS5", "space_group": "Ibam", "property": "point defect", "of": {"defect": "Au vacancy"}, "method": {"name": "r²SCAN supercell at one k-point, searched from several starting structures in PBEsol, corrected for its size, and set against HSE06's band edges", "program": "VASP 6.6.1, with our DFT code for the band edges and the permittivity, and pydefect 0.10.1 for the correction"}, "notes": ["Charges from +3 to −1 were calculated, in a supercell of 56 atoms whose images lie 10.4 Å apart. There, at one mean-value k-point, away from Γ, VASP relaxed 15 defect structures with PBEsol, and then, with r²SCAN, the best at each charge that the defect held. A relaxation stops, often at its first step in the second functional, once it is predicted to gain under 4 meV more in the first or 8 meV in the second, and that gain is counted. One that runs out of steps may have up to 50 meV left. The size correction (after Kumagai and Oba) uses a static permittivity of 5.6 to 8.1 by axis.", "The remaining notes are on the crystal's structure and ground state.", "The gap in r²SCAN is typically 20 to 30% too narrow, by our tests."], "caution": "Some of these results are doubtful; see the notes after them.", "values": {"host_band_gap_eV": 2.62, "stable_charges": [1, 0, -1], "transition_levels": [{"charges": "+1/0", "above_valence_band_eV": 0.76, "below_conduction_band_eV": 1.86}, {"charges": "0/-1", "above_valence_band_eV": 1.14, "below_conduction_band_eV": 1.48}], "formation_energy_with_fermi_level_at_valence_band_top_eV": {"+1": 0.28, "0": 1.04, "-1": 2.18}, "formation_energy_with_fermi_level_in_mid_gap_eV": 0.87, "growth_for_these_energies": {"favours_the_defect": "most", "chemical_potentials_from_elements_at_0_K_eV": {"Au": -0.26}, "in_equilibrium_with": ["elemental S", "solid K₃AuS₁₃ (structure by analogy)"]}, "opposite_growth": {"chemical_potentials_from_elements_at_0_K_eV": {"Au": -0.24}, "in_equilibrium_with": ["solid AuS from our own calculations", "solid KAuS₂ (structure by analogy)"], "adds_to_formation_energy_eV": 0.02}, "unpaired_electrons": {"+1": 0, "0": 1, "-1": 0}, "capture_of_a_carrier": {"charge_before": 0, "captures": "electron", "zero_phonon_line_eV": 1.48, "relaxation_energy_eV": 0.72, "mean_phonon_energy_meV": 17, "huang_rhys_factor": 43.0, "classical_barrier_to_nonradiative_capture_eV": 0.2, "emission_peak_if_radiative_eV": 0.76, "emission_width_at_300_K_eV": 0.46}}, "structure": {"cell": {"a": 8.463, "b": 10.869, "c": 15.601}, "sites": [["K", "4a", 0, 0, 0.25], ["K", "4d", 0.5, 0, 0], ["Au", "8g", 0, 0.3633, 0.25], ["S", "8j", 0.0669, 0.161, 0], ["S", "16k", 0.2006, 0.3608, 0.1493], ["S", "16k", 0.2086, 0.1795, 0.1072]], "relaxed_in": "r²SCAN", "starting_structure": "a measured one from the Crystallography Open Database"}, "ground_state": {"method": "r²SCAN", "program": "our DFT code", "energy_above_hull_meV_per_atom": 0, "magnetic_order": "none"}, "notes_on_the_results": {"notes": ["From another starting structure this defect rearranged the whole cell, so a lower form exists, its energies are upper limits, and its levels may be wrong.", "Aligned by the mean electrostatic potential, HSE06's valence-band top lies 0.36 eV below r²SCAN's, and its conduction-band bottom 0.26 eV above r²SCAN's, whose gap is 2.00 eV with the supercell's settings. These values leave out spin–orbit coupling, which narrows the ground state's gap by 0.06 eV. Unless it is said below, a deep level stays put while those edges move, so its depth changes by that edge's shift.", "At a charge of +1, one S atom nearby moves 1.2 Å towards the site, and then has 2 S at 2.02 to 2.17 Å, while 5 other S atoms move 0.6 to 1.2 Å towards the site. At a charge of 0, with one unpaired electron and 68% of the atoms' spin on two S, its 2 nearest S (at first 2.31 Å away) move about 0.7 Å inwards. At a charge of −1, its 2 nearest S (at first 2.31 Å away) move about 0.4 Å outwards.", "At a charge of 0 the defect can capture an electron from the conduction-band bottom, which frees 1.48 eV. The atoms then move, by 10.6 amu^½ Å in mass-weighted distance, and give 0.72 eV to phonons, so the emission peaks at 0.76 eV. Of that relaxation, 0.09 eV is the correction for the cell's size, mostly for the ions' polarisation beyond it. The motion and its forces are only those within the cell. By the forces that set off that motion, the phonons' mean energy is 17 meV, and so the Huang–Rhys factor is 43. That makes the band 0.26 eV wide at half its height in the cold, and 0.46 eV at 300 K. The two states' parabolas cross 0.20 eV up, which is the classical barrier to capture without light. Any error in HSE06's gap passes into these energies. Stiff modes rule the phonons' mean energy, so the Huang–Rhys factor is a lower bound. The electron is taken from its band's edge, though by this method it first traps itself in this crystal, by 0.25 eV, which would lower the zero-phonon line by as much. In our tests in GaN, this method's emission peaks were 0.15 to 0.9 eV too low.", "With the Fermi level less than 0.44 eV below the conduction-band bottom its energy is below zero, so it would form until it had pushed the Fermi level back.", "Only the nearest neighbours are listed, so longer bonds may be left out. HSE06 often makes so wide a gap too narrow, by a few tenths of an eV or, in the widest, by over 2 eV, so levels may lie further from one edge or both than is given, and one just inside the true gap may be missed. The edges' error also passes into the formation energies of charged states, and of those with a shallow or localised carrier.", "The remark that a lower form exists rests on a run at a charge of −3, beyond the charges that were calculated here. So a further charge may be stable, but that doesn't show a lower form at any of these."], "on_the_method": {"known_error": "This sort of defect wasn't checked systematically, but donors' levels deeper than 0.1 eV were 0.4 eV from measured ones on average, and anion vacancies' 0.6 eV; formation energies were 0.5 eV off for Schottky and Frenkel pairs, nearly all in halides, and a like calculation of neutral oxygen vacancies was 0.8 eV off."}}, "run_times": {"this_property": ["Our DFT code, r²SCAN single point (28 atoms, 16 k-points): 8 s on 4 vCPUs (AMD EPYC).", "Our DFT code, HSE06 single point (28 atoms, 16 k-points): 84 s on 32 vCPUs (Intel Xeon).", "Our DFT code, r²SCAN single point with band energies (28 atoms, 36 k-points, bands at 4 k-points): 13 s on 16 vCPUs (Intel Xeon).", "Our DFT code, r²SCAN DFPT Γ-point phonons, permittivity and Born charges with their ground state (28 atoms, 24 k-points, further k-points of its own for the field's response): 2.3 min on 16 vCPUs (AMD EPYC).", "pydefect, finite-size charge corrections, 16 runs: 2 to 4 s each on 4 vCPUs (Intel Xeon), summing to 41 s.", "Its runs, timed or not, include those on the perfect crystal, and any on an element, but not those behind its hull of competing phases."]}}